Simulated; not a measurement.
{"formula": "Ca2PF", "space_group": "Pmmn", "property": "orbital make-up of the electronic states", "method": {"name": "r²SCAN, with Löwdin's projections of the states", "program": "our DFT code", "known_error": "In our tests on 61 crystals, our DFT code and VASP agreed within 0.05 eV on a centre and 1 point on a share nine times in ten, but another choice of orbitals often changes a share by 10 to 60% of itself, and typically moves a centre by 0.1 eV, or by 0.3 for an early metal's d and 0.7 for a metal's p."}, "notes": ["Our DFT code projects the states on free atoms' orbitals, made orthogonal by Löwdin's method, and our own script averages over energy, so counts and shares are approximate.", "A shell's centre is the mean energy of the middle 80% of its filled states, over all its element's atoms, and its marks are the means around their 10% and 90% points. Its count includes its share of the bonds, so a formally empty shell has one too.", "What a shell has below the lowest energy that is counted, as in the 2s bands of N, O and F, is left out, so its count can be short.", "Energies are from the valence-band top, and states are counted down to −12 eV. A shell may have gaps between its marks, so its centre is a mean and needn't be a level. Weight in a distant band can pull a mark far out, and the centre too.", "The shares of the highest filled and the lowest empty state are means over any states that are degenerate with them. Those within 0.3 eV can differ, since a flatter band nearby can outweigh that state.", "The rest of the states lies in shells that aren't named, such as most elements' outer s, or in no orbital, as between the atoms. Most metals' empty p shells aren't projected on, so their neighbours' counts and shares take in part of that weight.", "The empty d shell of Ca is projected on for the shares, and not for the counts.", "The d shell of Ca is wide enough to take in part of the neighbours' states, so its weight in the filled states can be too high.", "The remaining notes are on the crystal's structure and ground state.", "The gap in r²SCAN is typically 20 to 30% too narrow, by our tests."], "values": {"filled_shells": {"P 3p": {"electrons_per_atom": 5.0, "centre_eV": -1.61, "lower_mark_eV": -2.6, "upper_mark_eV": -0.7}, "F 2p": {"electrons_per_atom": 5.8, "centre_eV": -7.44, "lower_mark_eV": -8.0, "upper_mark_eV": -7.0}}, "shares_within_0.3_eV_of_the_valence_band_top_percent": {"P 3p": 79, "Ca 3d": 18, "the rest": 3}, "shares_within_0.3_eV_of_the_conduction_band_bottom_percent": {"Ca 3d": 83, "P 3p": 1, "F 2p": 1, "the rest": 15}, "shares_of_the_highest_filled_state_percent": {"P 3p": 86, "Ca 3d": 12, "the rest": 2}, "shares_of_the_lowest_empty_state_percent": {"Ca 3d": 93, "F 2p": 1, "the rest": 6}}, "structure": {"origin_choice": 2, "cell": {"a": 3.884, "b": 4.278, "c": 10.206}, "sites": [["Ca", "2a", 0.25, 0.25, 0.1112], ["Ca", "2b", 0.25, 0.75, 0.3855], ["P", "2a", 0.25, 0.25, 0.8228], ["F", "2a", 0.25, 0.25, 0.4709]], "relaxed_in": "r²SCAN", "starting_structure": "a calculated one from the Alexandria database"}, "ground_state": {"method": "r²SCAN", "program": "our DFT code", "energy_above_hull_meV_per_atom": 23, "magnetic_order": "none"}, "run_times": {"this_property": ["Our DFT code, r²SCAN single point with density of states, 2 runs (8 atoms, 126 k-points, 1,092-point k-mesh for the density of states): 10 to 11 s each on 16 vCPUs (AMD EPYC).", "Of these, the runs added for the analysis of the shells (methods run: r²SCAN) used 2.7 vCPU-minutes.", "Of these, the runs added for the analysis of the band edges (methods run: r²SCAN) used 2.9 vCPU-minutes.", "A calculation may also rest on runs that weren't added for it."]}}